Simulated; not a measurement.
{"formula": "BaZnSe2", "space_group": "Pnma", "property": "Bader charges", "method": {"name": "r²SCAN+rVV10, with Bader's analysis of the density", "program": "our DFT code", "known_error": "In our tests on over 100 crystals, our DFT code's and VASP's mean charges of an element differed by 0.01 e in the median, and by about 0.3 e at most, in perchlorates, where our DFT code's match a calculation with all the electrons."}, "notes": ["Sites are numbered by element in the order of the structure's list, and are given only where an element's atoms differ by 0.05 e or more.", "A Bader charge is not an oxidation state: in a salt it's usually smaller, and in an alloy it also counts how the atoms share the space.", "Our own script averages the atoms' charges, and gives any maximum of the density on a bond between two like atoms of a non-metal or metalloid to those atoms.", "The remaining notes are on the crystal's structure and ground state.", "The gap in r²SCAN+rVV10 is typically 20 to 30% too narrow, by our tests."], "values": {"mean_charges_e": {"Ba": 1.45, "Zn": 0.8, "Se": -1.13}, "charges_of_unlike_sites_e": {"Se1": -1.09, "Se2": -1.17}, "mean_basin_volumes_Å3": {"Ba": 27.9, "Zn": 15.4, "Se": 36.1}}, "structure": {"cell": {"a": 7.191, "b": 4.206, "c": 15.316}, "sites": [["Ba", "4c", 0.0472, 0.25, 0.1557], ["Zn", "4c", 0.3903, 0.25, 0.9366], ["Se", "4c", 0.2246, 0.25, 0.5193], ["Se", "4c", 0.272, 0.25, 0.7935]], "relaxed_in": "r²SCAN+rVV10", "starting_structure": "a calculated one from the Alexandria database"}, "ground_state": {"method": "r²SCAN+rVV10", "program": "our DFT code", "energy_above_hull_meV_per_atom": 67, "magnetic_order": "none"}, "run_times": {"this_property": ["Our DFT code, r²SCAN+rVV10 single point with Bader charges (16 atoms, 84 k-points): 17 s on 16 vCPUs (AMD EPYC)."]}}